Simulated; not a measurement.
{"formula": "LaZnAsO", "space_group": "P4/nmm", "property": "Raman spectrum", "method": {"name": "harmonic modes at Γ, from force constants, Born charges and Raman tensors by perturbation theory in r²SCAN, with Placzek's formula for a powder's areas at 532 nm and 300 K, off resonance", "program": "The DFT code, with our own scripts for the modes, their symmetries and their areas", "known_error": "In our tests on 40 insulators, half of 110 measured Raman lines were met within 1.4%, and nine in ten within 7%; the line of largest area was the one that is measured strongest in 8 of 10 crystals (whose spectra we took from memory), and no efficiency was set against a measured one."}, "notes": ["Strongest means of largest area. Widths aren't calculated, and a narrow line may stand taller.", "Only a few kinds of bond are examined in naming a mode's motion, so it may also stretch others."], "caution": "Some of these results are doubtful; see the notes after them.", "values": {"lines_allowed_by_symmetry": 8, "strongest_line_cm-1": 88, "strongest_line_percent_of_area": 41, "strongest_line_efficiency_1e-9_per_cm_per_sr": 1300, "total_efficiency_1e-9_per_cm_per_sr": 3100, "lines": [{"frequency_cm-1": 88, "symmetry": "Eg", "area_percent_of_strongest": 100, "kinetic_energy_and_motion": "As 58%, Zn 34%"}, {"frequency_cm-1": 120, "symmetry": "Eg", "area_percent_of_strongest": "<1", "kinetic_energy_and_motion": "La 92%"}, {"frequency_cm-1": 126, "symmetry": "B1g", "area_percent_of_strongest": 14, "kinetic_energy_and_motion": "Zn 100%"}, {"frequency_cm-1": 179, "symmetry": "Eg", "area_percent_of_strongest": 20, "kinetic_energy_and_motion": "Zn 61%, As 39%"}, {"frequency_cm-1": 181, "symmetry": "A1g", "area_percent_of_strongest": 13, "kinetic_energy_and_motion": "As 53%, La 47%"}, {"frequency_cm-1": 198, "symmetry": "A1g", "area_percent_of_strongest": 15, "kinetic_energy_and_motion": "La 53%, As 47%"}, {"frequency_cm-1": 297, "symmetry": "B1g", "area_percent_of_strongest": 47, "kinetic_energy_and_motion": "O 100%; stretches La–O"}, {"frequency_cm-1": 426, "symmetry": "Eg", "area_percent_of_strongest": 35, "kinetic_energy_and_motion": "O 100%; stretches La–O"}], "optical_modes_by_where_symmetry_allows_them": {"Raman": "2A1g + 2B1g + 4Eg", "infrared": "3A2u + 3Eu"}, "mean_electronic_permittivity": 8.84}, "structure": {"origin_choice": 2, "cell": {"a": 4.09, "c": 9.109}, "sites": [["La", "2c", 0.25, 0.25, 0.3662], ["Zn", "2a", 0.75, 0.25, 0], ["As", "2c", 0.25, 0.25, 0.8314], ["O", "2b", 0.75, 0.25, 0.5]], "relaxed_in": "r²SCAN", "starting_structure": "a calculated one from the Materials Project"}, "ground_state": {"method": "r²SCAN", "program": "dft", "energy_above_hull_meV_per_atom": 0, "magnetic_order": "none"}, "notes_on_the_results": {"notes": ["With a least direct gap of only 0.88 eV in r²SCAN, the Raman strengths are rough, and in our test a gap of 1.2 eV gave ZnO the wrong strongest line. They grow fast as a gap narrows, so any error in the gap shows in them, and a laser of 2.33 eV that is near the real gap, or above it, gives other strengths, by resonance.", "A separate calculation of its harmonic spectrum, by frozen waves, found no imaginary mode at its own wavevectors.", "The remaining notes are on the crystal's structure and ground state.", "At its size, the gap in r²SCAN is typically 20 to 40% too narrow, by our tests, and can be under half the real one."]}, "run_times": {"this_property": ["r²SCAN DFPT Γ-point phonons, permittivity and Born charges with their ground state (8 atoms, 144 k-points, 1,152-point k-mesh for the density and further k-points of its own for the field's response): 57 s on 16 vCPUs (AMD EPYC).", "r²SCAN DFPT Raman tensors and χ⁽²⁾ with their ground state (8 atoms, 108 k-points, 1,575-point k-mesh for the density and further k-points of its own for the field's response): 2.5 min on 16 vCPUs (AMD EPYC).", "Together these used 54 vCPU-minutes."]}}